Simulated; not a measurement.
{"formula": "CsCr4VSe8", "space_group": "P-1", "property": "electric field gradients and quadrupole couplings", "method": {"name": "r²SCAN", "program": "dft", "known_error": "In our tests on 74 crystals, none a known magnet or with a U, 83 quadrupole couplings lay typically 10% from the measured ones, but small ones can be far off, and in four salts with nearly degenerate d orbitals Fe's Mössbauer splittings were mostly 1.6 to 3 times too large."}, "notes": ["The gradients are for atoms at rest. Vzz is the tensor's principal value of largest size. A coupling is the size of eQVzz/h, for the isotope's tabulated quadrupole moment Q (Stone, IAEA, INDC(NDS)-0833, 2021). A site's number counts its element's sites in the structure's order.", "The gradients are those of the magnetic state, whose order, uneven filling of the orbitals or slight distortion can give a site a gradient or an asymmetry that the structure's symmetry forbids. Where it makes a site's atoms differ, the largest is given. An NQR line leaves out the hyperfine field of that order, which would split it.", "The remaining notes are on the crystal's structure and ground state.", "r²SCAN can choose the wrong magnetic order, or give one to a crystal that really has none."], "caution": "Some of these results are doubtful; see the notes after them.", "structure": {"cell": {"a": 3.707, "b": 9.245, "c": 9.632, "alpha": 104.14, "beta": 100.31, "gamma": 90.1}, "sites": [["Cs", "1a", 0, 0, 0], ["Cr", "2i", 0.1638, 0.4815, 0.3188], ["Cr", "2i", 0.2078, 0.8349, 0.4097], ["V", "1e", 0.5, 0.5, 0], ["Se", "2i", 0.0785, 0.6554, 0.1521], ["Se", "2i", 0.2599, 0.3436, 0.5227], ["Se", "2i", 0.323, 0.0117, 0.6562], ["Se", "2i", 0.402, 0.6669, 0.8222]], "relaxed_in": "r²SCAN", "starting_structure": "a calculated one, made by putting other elements into a structure from the Materials Project or the Crystallography Open Database and relaxing it with the learned potential PET-OMat"}, "values": {"sites": {"Cs": {"Vzz_1e21_V_per_m2": 9.1, "asymmetry": 0.47, "isotope": "133Cs", "quadrupole_coupling_size_MHz": 0.755, "highest_NQR_line_MHz": 0.158}, "Cr1": {"Vzz_1e21_V_per_m2": -0.5, "asymmetry": 0.53, "isotope": "53Cr", "quadrupole_coupling_size_MHz": 1.82, "highest_NQR_line_MHz": 0.95}, "Cr2": {"Vzz_1e21_V_per_m2": -1.61, "asymmetry": 0.29, "isotope": "53Cr", "quadrupole_coupling_size_MHz": 5.84, "highest_NQR_line_MHz": 2.96}, "V": {"Vzz_1e21_V_per_m2": -6.36, "asymmetry": 0.39, "Vzz_axis": "towards a neighbouring Se", "isotope": "51V", "quadrupole_coupling_size_MHz": 8.0, "highest_NQR_line_MHz": 1.69}, "Se1": {"Vzz_1e21_V_per_m2": -7.52, "asymmetry": 0.45}, "Se2": {"Vzz_1e21_V_per_m2": -5.22, "asymmetry": 0.25}, "Se3": {"Vzz_1e21_V_per_m2": -5.57, "asymmetry": 0.63}, "Se4": {"Vzz_1e21_V_per_m2": -7.79, "asymmetry": 0.82}}}, "ground_state": {"method": "r²SCAN", "program": "dft", "energy_above_hull_meV_per_atom": null, "magnetic_order": "ferromagnetic"}, "notes_on_the_results": {"notes": ["By Löwdin's projections, V's d orbitals hold 3.64 electrons, and dxy + dx²−y² − (dxz + dyz)/2 − dz² is −0.54, with z along the axis of Vzz. These counts move charge from anions to cations, so they compare only between sites with like neighbours, and to about 0.03 electron. A positive imbalance makes Vzz more positive, but uneven p orbitals, which aren't counted, often outweigh it.", "Where the asymmetry is near 1, Vzz's sign and axis say little.", "The remaining notes are on the crystal's structure and ground state.", "The crystal's relaxation began in space group C2/m with 14 atoms in the primitive cell, and didn't keep that symmetry.", "Without a U, the gap in r²SCAN of a compound with moments on an open d shell can be several times too narrow.", "The d electrons can settle in several states here, and a plain start needn't reach the lowest. So after a first relaxation and search of the magnetic orders, the DFT code searched for it, on coarse settings and with no symmetry imposed. The r²SCAN structure and order were then found again, starting from that search's orbitals. A lower state may still exist, as in a larger cell. The crystal isn't compared with competing phases, since their orbitals weren't searched in that way."]}, "run_times": {"this_property": ["r²SCAN single point with electric field gradients (14 atoms, 144 k-points, spin-polarised): 4.2 min on 4 vCPUs (Intel Xeon).", "r²SCAN single point (14 atoms, 144 k-points, spin-polarised): 4.5 min on 4 vCPUs (Intel Xeon).", "Together these used 35 vCPU-minutes."]}}